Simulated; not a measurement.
{"material": "YIr on 6H-SiC(0001)", "family": "contacts to silicon carbide", "design": {"semiconductor": "6H-SiC", "face": "(0001)", "contact": "YIr"}, "name": "YIr on 6H-SiC(0001)", "semiconductor": "6H-SiC", "semiconductor_face": "(0001)", "contact": "YIr", "contact_structure": "relaxed from COD 1523282", "contact_space_group": "Pm-3m", "spin": "none, so any magnetic order is left out", "terminating_element": null, "segregated_element": null, "method": "Periodic cells of alternating semiconductor and contact, each with two interfaces and its own orientation of the contact, which takes the strain. The learned potential PET-MAD chose each cell's endings and arrangement. Our DFT code then relaxed all but the semiconductor's middle in r²SCAN (PAW, 480 eV). A barrier joins r²SCAN's Fermi level to the bulk's HSE06 band edges through the electrostatic potential in that middle, with spin–orbit coupling in the valence edge. It is the named face's, and the interface energy is the mean of that face's and the opposite one's. The interface energy is against the bulk semiconductor and the strained contact, whose strain energy is the learned potential's, at the chemical potentials given, and against the pure element for any added atoms. A relaxation has settled once its forces are under 0.12 eV/Å and the next step promises under 0.03 eV, or once they are under 0.35 eV/Å and two steps have gained under 0.03 eV.", "check_against_measurements": {"summary": "This method failed its comparison with measurements on such contacts. Against 8 published barriers of cleanly laid or reacted contacts on bare 6H-SiC, it was 0.39 eV off (root mean square), and 0.18 eV too high on average. Seven more, on oxygen-covered 3C-SiC, were 0.71 eV too low. Over all 15, the difference between two contacts was 0.51 eV off, which is worse than the 0.41 eV of predicting none, and had the right sign in only 12 of 23 pairs that differ by 0.2 eV or more. Most compounds, and interface energies, are unchecked. The calculated gaps are 0.11 to 0.14 eV under the measured ones in Hara's thesis (Kyoto University). So these values are this method's, and aren't known to be a real contact's.", "properties": {}}, "notes": ["on this polar face the barrier is rough, as the potential's slope in the semiconductor's middle is followed in a straight line to the face", "every interface is clean and at 0 K; the search lets the outer 3 to 4 Å of each crystal mix, which for a reactive metal can take up most or all of the contact, as that may be only 11 Å thick", "the search is short and can miss the lowest arrangement, and the barriers have no image lowering or band bending", "the k-mesh is shifted to leave out the zone's centre, so states at a band's very edge aren't sampled; a negative barrier means that the Fermi level lies in the band, and its size is rough", "VASP supplied the band edges' small steps from the k-mesh to the true extrema, and the spin–orbit shift", "the search could add or remove outer atoms, so the element that meets the contact needn't be the one that usually ends this face"], "electron_barrier_eV": 1.16, "hole_barrier_eV": 1.75, "hse06_band_gap_eV": 2.91, "interface_energy_J_per_m2": 1.26, "values_are": "means over the cells", "cells_without_a_result": 0, "barrier_standard_error_eV": 0.16, "barrier_standard_error_is": "from the 0.27 eV by which such a contact's cells usually scatter", "chemical_potentials_against_the_elements_eV": {"Si": -0.36, "C": -0.36, "Y": -0.88, "Ir": -0.88}, "cells": [{"contact_face": "(111)", "contact_strains_percent": [-4.5, -4.5], "area_angstrom2": 73.8, "formula": "C72Ir22Si80Y23", "electron_barrier_eV": 1.15, "hole_barrier_eV": 1.76, "interface_energy_J_per_m2": 1.06, "rough_electron_barrier_at_the_opposite_face_eV": 2.23, "k_mesh": [4, 4, 1], "largest_force_eV_per_angstrom": 0.048, "relaxation_settled": true, "thickest_mixed_layer_angstrom": 0.0, "contact_atoms": 45, "contact_atoms_over_3.6_angstrom_from_the_semiconductors": 26, "structure_from_the_learned_potential": {"lattice_angstrom": [[9.23, 0.0, 0.0], [-4.615, 7.993, 0.0], [2.891, 2.079, 34.523]], "species": ["Ir", "Ir", "Ir", "Ir", "Y", "Y", "Y", "Y", "Ir", "Ir", "Ir", "Ir", "Y", "Y", "Y", "Si", "Si", "Si", "Si", "Si", "Si", "C", "C", "C", "C", "C", "C", "C", "C", "C", "Si", "Si", "Si", "Si", "Si", "Si", "Si", "Si", "Si", "C", "C", "C", "C", "C", "C", "C", "C", "C", "Si", "Si", "Si", "Si", "Si", "Si", "Si", "Si", "Si", "C", "C", "C", "C", "C", "C", "C", "C", "C", "Si", "Si", "Si", "Si", "Si", "Si", "Si", "Si", "Si", "C", "C", "C", "C", "C", "C", "C", "C", "C", "Si", "Si", "Si", "Si", "Si", "Si", "Si", "Si", "Si", "C", "C", "C", "C", "C", "C", "C", "C", "C", "Si", "Si", "Si", "Si", "Si", "Si", "Si", "Si", "Si", "C", "C", "C", "C", "C", "C", "C", "C", "C", "Si", "Si", "Si", "Si", "Si", "Si", "Si", "Si", "Si", "C", "C", "C", "C", "C", "C", "C", "C", "C", "Si", "Si", "Si", "Si", "Si", "Si", "Si", "Si", "Si", "C", "C", "C", "C", "C", "C", "C", "C", "C", "Si", "Si", "Si", "Si", "Si", "Si", "Si", "Si", "Si", "Ir", "Si", "Si", "Ir", "Ir", "Y", "Y", "Y", "Y", "Ir", "Ir", "Ir", "Y", "Y", "Y", "Y", "Ir", "Ir", "Ir", "Ir", "Y", "Y", "Y", "Y", "Ir", "Ir", "Ir", "Ir", "Y", "Y", "Y", "Y"], "cartesian_positions_angstrom": [[0.014, 2.696, -13.606], [2.288, 6.627, -13.617], [-2.277, 6.638, -13.63], [4.62, 2.654, -13.568], [6.909, 1.332, -12.673], [4.624, 5.295, -12.689], [2.337, 1.332, -12.687], [0.003, 5.326, -12.377], [0.006, -0.011, -11.97], [6.646, 3.823, -11.192], [4.622, 0.321, -11.19], [2.588, 3.832, -11.199], [-2.758, 6.917, -10.32], [2.768, 6.909, -10.323], [0.011, 2.132, -10.321], [5.871, 1.936, -9.859], [4.615, 4.111, -9.864], [3.353, 1.933, -9.864], [-1.207, 4.621, -9.563], [1.208, 4.626, -9.564], [0.005, 6.724, -9.561], [6.151, 1.775, -7.936], [3.074, 1.775, -7.937], [4.612, 4.441, -7.938], [-3.073, 7.103, -7.888], [3.07, 7.102, -7.888], [-0.001, 1.782, -7.885], [-1.526, 4.447, -7.754], [1.524, 4.448, -7.755], [-0.001, 7.09, -7.753], [-0.002, -0.0, -7.339], [4.612, 2.664, -7.274], [-3.094, 5.364, -7.262], [-1.578, 7.989, -7.26], [1.514, 2.632, -7.26], [-1.518, 2.631, -7.26], [3.091, 5.364, -7.26], [1.576, 7.989, -7.259], [-0.002, 5.328, -7.091], [-0.002, -0.001, -5.369], [7.683, 2.658, -5.351], [6.142, 5.325, -5.352], [-1.542, 8.003, -5.35], [1.544, 2.657, -5.35], [-0.002, 5.328, -5.257], [1.538, 8.003, -5.35], [4.613, 2.664, -5.369], [3.085, 5.326, -5.35], [3.086, 7.111, -4.739], [6.152, 1.777, -4.726], [4.614, 4.439, -4.726], [-3.089, 7.111, -4.74], [-0.002, 1.763, -4.739], [-1.556, 4.431, -4.712], [-0.001, 7.123, -4.712], [3.076, 1.777, -4.726], [1.553, 4.431, -4.712], [3.077, 7.105, -2.831], [6.153, 1.776, -2.831], [4.615, 4.441, -2.831], [-3.077, 7.105, -2.831], [0.0, 1.776, -2.831], [-1.538, 4.441, -2.831], [0.0, 7.105, -2.831], [3.077, 1.776, -2.831], [1.538, 4.441, -2.831], [1.538, 6.217, -2.204], [4.615, 0.888, -2.204], [3.077, 3.553, -2.204], [4.615, 6.217, -2.204], [7.692, 0.888, -2.204], [6.153, 3.553, -2.204], [-1.538, 6.217, -2.204], [1.538, 0.888, -2.204], [0.0, 3.553, -2.204], [1.538, 6.217, -0.317], [4.615, 0.888, -0.317], [3.077, 3.553, -0.317], [4.615, 6.217, -0.317], [7.692, 0.888, -0.317], [6.153, 3.553, -0.317], [-1.538, 6.217, -0.317], [1.538, 0.888, -0.317], [0.0, 3.553, -0.317], [0.0, 0.0, 0.314], [7.692, 2.664, 0.314], [6.153, 5.329, 0.314], [-1.538, 7.993, 0.314], [1.538, 2.664, 0.314], [0.0, 5.329, 0.314], [1.538, 7.993, 0.314], [4.615, 2.664, 0.314], [3.077, 5.329, 0.314], [0.0, 0.0, 2.206], [7.692, 2.664, 2.206], [6.153, 5.329, 2.206], [-1.538, 7.993, 2.206], [1.538, 2.664, 2.206], [0.0, 5.329, 2.206], [1.538, 7.993, 2.206], [4.615, 2.664, 2.206], [3.077, 5.329, 2.206], [1.538, 6.217, 2.831], [4.615, 0.888, 2.831], [3.077, 3.553, 2.831], [4.615, 6.217, 2.831], [7.692, 0.888, 2.831], [6.153, 3.553, 2.831], [-1.538, 6.217, 2.831], [1.538, 0.888, 2.831], [0.0, 3.553, 2.831], [1.54, 6.212, 4.712], [4.618, 0.889, 4.725], [3.075, 3.562, 4.722], [4.614, 6.214, 4.71], [7.693, 0.896, 4.721], [6.159, 3.556, 4.731], [-1.537, 6.208, 4.724], [1.534, 0.889, 4.726], [-0.005, 3.556, 4.732], [3.076, 7.108, 5.322], [6.158, 1.783, 5.356], [4.62, 4.442, 5.346], [-3.081, 7.094, 5.332], [-0.004, 1.784, 5.36], [-1.537, 4.439, 5.38], [0.006, 7.093, 5.333], [3.076, 1.787, 5.333], [1.53, 4.442, 5.354], [3.076, 7.114, 7.193], [-3.081, 7.086, 7.212], [3.078, 1.794, 7.212], [0.008, 7.088, 7.213], [4.621, 4.442, 7.241], [6.156, 1.787, 7.256], [1.525, 4.445, 7.26], [-0.005, 1.789, 7.269], [-1.534, 4.436, 7.317], [-1.534, 7.995, 7.761], [3.078, 5.347, 7.816], [-4.614, 7.985, 7.825], [1.537, 7.991, 7.834], [1.55, 2.665, 7.88], [4.613, 2.667, 7.876], [6.148, 5.325, 7.908], [-0.0, 5.343, 7.935], [7.68, 2.655, 7.95], [-1.53, 7.997, 9.584], [3.075, 5.367, 9.668], [-4.604, 7.975, 9.695], [1.53, 7.984, 9.697], [4.608, 2.664, 9.792], [1.566, 2.662, 9.814], [6.142, 5.318, 9.868], [-0.003, 5.357, 9.933], [7.668, 2.634, 9.928], [-3.023, 7.144, 10.327], [3.11, 1.683, 10.402], [0.035, 1.733, 10.385], [3.064, 7.136, 10.383], [1.605, 4.458, 10.386], [4.542, 4.445, 10.398], [-0.045, 7.233, 10.434], [6.072, 1.68, 10.513], [-1.551, 4.429, 10.592], [-1.861, 7.807, 12.336], [3.022, 4.944, 12.359], [0.476, 0.537, 12.439], [5.249, 0.721, 12.569], [3.127, 7.255, 12.732], [0.267, 5.695, 13.095], [7.616, 2.402, 13.146], [5.597, 5.764, 13.383], [2.884, 2.26, 13.59], [2.936, 4.832, 14.699], [0.57, 0.699, 14.747], [-1.66, 4.643, 14.94], [2.657, 7.546, 15.531], [-1.54, 7.428, 15.535], [0.599, 3.398, 15.742], [5.271, 3.25, 15.698], [7.53, 2.051, 16.838], [5.21, 6.07, 16.518], [2.894, 2.062, 16.678], [0.604, 6.063, 16.796], [2.944, 4.81, 17.748], [5.218, 0.71, 17.851], [-1.735, 4.764, 17.813], [0.568, 0.649, 17.737], [5.218, 3.414, 18.756], [2.89, 7.404, 18.902], [0.577, 3.407, 18.791], [-1.717, 7.384, 18.764], [0.621, 6.064, 19.887], [2.876, 2.085, 19.703], [5.18, 6.081, 19.867], [7.529, 2.043, 19.88]]}, "structure_relaxed_in_r2scan": {"lattice_angstrom": [[9.23, 0.0, 0.0], [-4.615, 7.993, 0.0], [2.918, 2.069, 34.502]], "species": ["Ir", "Ir", "Ir", "Ir", "Y", "Y", "Y", "Y", "Ir", "Ir", "Ir", "Ir", "Y", "Y", "Y", "Si", "Si", "Si", "Si", "Si", "Si", "C", "C", "C", "C", "C", "C", "C", "C", "C", "Si", "Si", "Si", "Si", "Si", "Si", "Si", "Si", "Si", "C", "C", "C", "C", "C", "C", "C", "C", "C", "Si", "Si", "Si", "Si", "Si", "Si", "Si", "Si", "Si", "C", "C", "C", "C", "C", "C", "C", "C", "C", "Si", "Si", "Si", "Si", "Si", "Si", "Si", "Si", "Si", "C", "C", "C", "C", "C", "C", "C", "C", "C", "Si", "Si", "Si", "Si", "Si", "Si", "Si", "Si", "Si", "C", "C", "C", "C", "C", "C", "C", "C", "C", "Si", "Si", "Si", "Si", "Si", "Si", "Si", "Si", "Si", "C", "C", "C", "C", "C", "C", "C", "C", "C", "Si", "Si", "Si", "Si", "Si", "Si", "Si", "Si", "Si", "C", "C", "C", "C", "C", "C", "C", "C", "C", "Si", "Si", "Si", "Si", "Si", "Si", "Si", "Si", "Si", "C", "C", "C", "C", "C", "C", "C", "C", "C", "Si", "Si", "Si", "Si", "Si", "Si", "Si", "Si", "Si", "Ir", "Si", "Si", "Ir", "Ir", "Y", "Y", "Y", "Y", "Ir", "Ir", "Ir", "Y", "Y", "Y", "Y", "Ir", "Ir", "Ir", "Ir", "Y", "Y", "Y", "Y", "Ir", "Ir", "Ir", "Ir", "Y", "Y", "Y", "Y"], "cartesian_positions_angstrom": [[-0.0, 2.686, -13.667], [2.29, 6.647, -13.678], [-2.297, 6.663, -13.609], [4.612, 2.667, -13.565], [6.901, 1.337, -12.657], [4.594, 5.309, -12.678], [2.31, 1.366, -12.679], [0.022, 5.323, -12.345], [-0.006, 0.002, -11.98], [6.633, 3.818, -11.214], [4.61, 0.337, -11.218], [2.609, 3.824, -11.2], [-2.772, 6.931, -10.307], [2.777, 6.91, -10.293], [0.002, 2.129, -10.292], [5.841, 1.95, -9.831], [4.617, 4.121, -9.834], [3.346, 1.932, -9.832], [-1.21, 4.626, -9.58], [1.212, 4.622, -9.576], [0.001, 6.727, -9.581], [6.146, 1.778, -7.934], [3.087, 1.78, -7.926], [4.619, 4.429, -7.928], [-3.07, 7.1, -7.898], [3.076, 7.101, -7.896], [0.002, 1.779, -7.894], [-1.518, 4.45, -7.767], [1.522, 4.45, -7.764], [0.002, 7.081, -7.768], [0.003, -0.002, -7.33], [4.616, 2.663, -7.24], [-3.089, 5.364, -7.262], [-1.575, 7.986, -7.262], [1.516, 2.632, -7.26], [-1.514, 2.632, -7.263], [3.094, 5.363, -7.261], [1.578, 7.986, -7.263], [0.001, 5.328, -7.092], [0.001, -0.001, -5.37], [7.684, 2.658, -5.352], [6.145, 5.325, -5.351], [-1.539, 8.002, -5.351], [1.545, 2.658, -5.35], [0.0, 5.328, -5.258], [1.54, 8.002, -5.352], [4.616, 2.663, -5.349], [3.086, 5.326, -5.351], [3.089, 7.112, -4.738], [6.156, 1.774, -4.724], [4.616, 4.442, -4.724], [-3.087, 7.111, -4.738], [0.0, 1.762, -4.738], [-1.554, 4.431, -4.713], [0.0, 7.123, -4.713], [3.075, 1.774, -4.724], [1.556, 4.431, -4.712], [3.077, 7.105, -2.831], [6.153, 1.776, -2.831], [4.615, 4.441, -2.831], [-3.077, 7.105, -2.831], [0.0, 1.776, -2.831], [-1.538, 4.441, -2.831], [0.0, 7.105, -2.831], [3.077, 1.776, -2.831], [1.538, 4.441, -2.831], [1.538, 6.217, -2.204], [4.615, 0.888, -2.204], [3.077, 3.553, -2.204], [4.615, 6.217, -2.204], [7.692, 0.888, -2.204], [6.153, 3.553, -2.204], [-1.538, 6.217, -2.204], [1.538, 0.888, -2.204], [0.0, 3.553, -2.204], [1.538, 6.217, -0.317], [4.615, 0.888, -0.317], [3.077, 3.553, -0.317], [4.615, 6.217, -0.317], [7.692, 0.888, -0.317], [6.153, 3.553, -0.317], [-1.538, 6.217, -0.317], [1.538, 0.888, -0.317], [0.0, 3.553, -0.317], [0.0, 0.0, 0.314], [7.692, 2.664, 0.314], [6.153, 5.329, 0.314], [-1.538, 7.993, 0.314], [1.538, 2.664, 0.314], [0.0, 5.329, 0.314], [1.538, 7.993, 0.314], [4.615, 2.664, 0.314], [3.077, 5.329, 0.314], [0.0, 0.0, 2.206], [7.692, 2.664, 2.206], [6.153, 5.329, 2.206], [-1.538, 7.993, 2.206], [1.538, 2.664, 2.206], [0.0, 5.329, 2.206], [1.538, 7.993, 2.206], [4.615, 2.664, 2.206], [3.077, 5.329, 2.206], [1.538, 6.217, 2.831], [4.615, 0.888, 2.831], [3.077, 3.553, 2.831], [4.615, 6.217, 2.831], [7.692, 0.888, 2.831], [6.153, 3.553, 2.831], [-1.538, 6.217, 2.831], [1.538, 0.888, 2.831], [0.0, 3.553, 2.831], [1.54, 6.212, 4.715], [4.615, 0.887, 4.726], [3.074, 3.56, 4.724], [4.612, 6.213, 4.713], [7.691, 0.894, 4.722], [6.158, 3.555, 4.732], [-1.539, 6.208, 4.726], [1.534, 0.887, 4.728], [-0.005, 3.554, 4.733], [3.076, 7.108, 5.326], [6.154, 1.781, 5.354], [4.619, 4.441, 5.349], [-3.082, 7.093, 5.334], [-0.006, 1.782, 5.359], [-1.538, 4.438, 5.38], [0.004, 7.093, 5.334], [3.075, 1.786, 5.336], [1.529, 4.442, 5.355], [3.076, 7.112, 7.2], [-3.082, 7.084, 7.216], [3.074, 1.791, 7.215], [0.005, 7.088, 7.213], [4.619, 4.439, 7.245], [6.151, 1.782, 7.251], [1.523, 4.442, 7.261], [-0.008, 1.784, 7.263], [-1.537, 4.434, 7.321], [-1.536, 7.994, 7.769], [3.076, 5.342, 7.823], [-4.612, 7.984, 7.834], [1.535, 7.989, 7.836], [1.544, 2.66, 7.881], [4.608, 2.663, 7.881], [6.144, 5.323, 7.916], [-0.001, 5.344, 7.935], [7.676, 2.648, 7.946], [-1.531, 7.994, 9.594], [3.076, 5.367, 9.677], [-4.598, 7.972, 9.704], [1.538, 7.979, 9.701], [4.596, 2.66, 9.794], [1.555, 2.659, 9.803], [6.142, 5.314, 9.889], [0.0, 5.358, 9.934], [7.663, 2.625, 9.912], [-3.02, 7.144, 10.348], [3.089, 1.685, 10.424], [0.028, 1.739, 10.38], [3.071, 7.135, 10.399], [1.602, 4.446, 10.379], [4.537, 4.436, 10.395], [-0.041, 7.237, 10.415], [6.063, 1.683, 10.501], [-1.541, 4.414, 10.608], [-1.882, 7.815, 12.395], [3.008, 4.966, 12.345], [0.454, 0.546, 12.426], [5.21, 0.743, 12.548], [3.125, 7.246, 12.758], [0.235, 5.646, 12.991], [7.603, 2.395, 13.103], [5.582, 5.745, 13.345], [2.907, 2.288, 13.574], [2.934, 4.854, 14.677], [0.581, 0.736, 14.715], [-1.664, 4.658, 14.902], [2.697, 7.537, 15.555], [-1.519, 7.435, 15.492], [0.608, 3.426, 15.713], [5.279, 3.276, 15.689], [7.53, 2.06, 16.828], [5.226, 6.075, 16.565], [2.914, 2.063, 16.653], [0.62, 6.089, 16.814], [2.946, 4.803, 17.728], [5.227, 0.72, 17.824], [-1.703, 4.766, 17.802], [0.59, 0.672, 17.714], [5.235, 3.405, 18.748], [2.906, 7.411, 18.876], [0.593, 3.414, 18.778], [-1.698, 7.391, 18.751], [0.635, 6.078, 19.892], [2.885, 2.086, 19.677], [5.2, 6.082, 19.83], [7.538, 2.05, 19.876]]}}, {"contact_face": "(111)", "contact_strains_percent": [-2.7, -2.7], "area_angstrom2": 57.4, "formula": "C56Ir18Si62Y17", "electron_barrier_eV": 1.23, "hole_barrier_eV": 1.68, "interface_energy_J_per_m2": 1.43, "rough_electron_barrier_at_the_opposite_face_eV": 1.98, "k_mesh": [4, 4, 1], "largest_force_eV_per_angstrom": 0.084, "relaxation_settled": true, "thickest_mixed_layer_angstrom": 0.2, "contact_atoms": 35, "contact_atoms_over_3.6_angstrom_from_the_semiconductors": 19, "structure_from_the_learned_potential": {"lattice_angstrom": [[-1.538, 7.993, 0.0], [-6.153, -5.329, 0.0], [1.435, -1.066, 34.25]], "species": ["Ir", "Ir", "Ir", "Y", "Y", "Y", "Ir", "Ir", "Ir", "Ir", "Y", "Y", "Si", "Si", "Si", "Si", "Si", "C", "C", "C", "C", "C", "C", "C", "Si", "Si", "Si", "Si", "Si", "Si", "Si", "C", "C", "C", "C", "C", "C", "C", "Si", "Si", "Si", "Si", "Si", "Si", "Si", "C", "C", "C", "C", "C", "C", "C", "Si", "Si", "Si", "Si", "Si", "Si", "Si", "C", "C", "C", "C", "C", "C", "C", "Si", "Si", "Si", "Si", "Si", "Si", "Si", "C", "C", "C", "C", "C", "C", "C", "Si", "Si", "Si", "Si", "Si", "Si", "Si", "C", "C", "C", "C", "C", "C", "C", "Si", "Si", "Si", "Si", "Si", "Si", "Si", "C", "C", "C", "C", "C", "C", "C", "Si", "Si", "Si", "Si", "Si", "Si", "Si", "C", "C", "C", "C", "C", "C", "C", "Si", "Si", "Si", "Si", "Si", "Si", "Si", "Ir", "Si", "Ir", "Y", "Y", "Y", "Ir", "Ir", "Ir", "Y", "Y", "Y", "Ir", "Ir", "Ir", "Y", "Y", "Y", "Ir", "Ir", "Ir", "Y", "Y", "Y"], "cartesian_positions_angstrom": [[-5.479, -1.991, -13.812], [-2.41, 6.821, -13.622], [-3.892, 2.361, -13.56], [-4.566, 5.022, -12.707], [-1.2, 1.52, -12.63], [-6.002, 0.554, -12.509], [-2.031, 4.194, -11.796], [-3.395, -0.229, -11.77], [-6.357, 3.073, -11.141], [-5.424, -2.114, -11.036], [-2.815, 6.826, -10.384], [-3.386, 2.239, -10.311], [-5.184, 4.645, -9.855], [-0.964, 4.527, -9.774], [-6.369, -3.766, -9.708], [-4.599, -0.426, -9.67], [-6.121, 1.42, -9.563], [-4.67, 4.448, -7.98], [-1.492, 4.411, -7.917], [-1.533, -0.89, -7.893], [-3.096, 1.795, -7.863], [-6.17, -3.588, -7.837], [-4.582, -0.851, -7.817], [-6.168, 1.76, -7.75], [-3.08, 5.348, -7.339], [-3.023, 0.036, -7.266], [-1.577, 2.641, -7.261], [-4.606, 2.656, -7.246], [-4.639, -2.649, -7.251], [-1.582, 7.956, -7.216], [-6.14, -0.016, -7.162], [-4.615, -2.662, -5.355], [-6.156, -0.007, -5.301], [-3.071, 0.004, -5.34], [-4.62, 2.68, -5.343], [-0.006, -0.0, -5.323], [-1.535, 2.669, -5.35], [-3.079, 5.311, -5.395], [-6.157, -3.551, -4.723], [-1.548, 4.433, -4.722], [-4.601, -0.885, -4.717], [-6.156, 1.785, -4.715], [-1.544, -0.897, -4.735], [-3.075, 1.778, -4.731], [-4.613, 4.445, -4.73], [-6.153, -3.553, -2.831], [-1.538, 4.441, -2.831], [-4.615, -0.888, -2.831], [-6.153, 1.776, -2.831], [-1.538, -0.888, -2.831], [-3.077, 1.776, -2.831], [-4.615, 4.441, -2.831], [-1.538, 0.888, -2.204], [-3.077, 3.553, -2.204], [-6.153, -1.776, -2.204], [-1.538, 6.217, -2.204], [-3.077, -1.776, -2.204], [-4.615, 0.888, -2.204], [-6.153, 3.553, -2.204], [-1.538, 0.888, -0.317], [-3.077, 3.553, -0.317], [-6.153, -1.776, -0.317], [-1.538, 6.217, -0.317], [-3.077, -1.776, -0.317], [-4.615, 0.888, -0.317], [-6.153, 3.553, -0.317], [-4.615, -2.664, 0.314], [-6.153, 0.0, 0.314], [-3.077, 0.0, 0.314], [-4.615, 2.664, 0.314], [0.0, 0.0, 0.314], [-1.538, 2.664, 0.314], [-3.077, 5.329, 0.314], [-4.615, -2.664, 2.206], [-6.153, 0.0, 2.206], [-3.077, 0.0, 2.206], [-4.615, 2.664, 2.206], [0.0, 0.0, 2.206], [-1.538, 2.664, 2.206], [-3.077, 5.329, 2.206], [-1.538, 0.888, 2.831], [-3.077, 3.553, 2.831], [-6.153, -1.776, 2.831], [-1.538, 6.217, 2.831], [-3.077, -1.776, 2.831], [-4.615, 0.888, 2.831], [-6.153, 3.553, 2.831], [-1.537, 0.897, 4.718], [-3.077, 3.556, 4.731], [-6.153, -1.766, 4.718], [-1.537, 6.221, 4.716], [-3.088, -1.78, 4.724], [-4.608, 0.879, 4.724], [-6.15, 3.548, 4.721], [-6.144, -3.538, 5.332], [-1.535, 4.45, 5.351], [-4.622, -0.892, 5.374], [-6.141, 1.764, 5.341], [-1.549, -0.887, 5.321], [-3.078, 1.777, 5.356], [-4.62, 4.439, 5.362], [-1.554, -0.887, 7.187], [-6.135, -3.53, 7.209], [-6.137, 1.758, 7.227], [-1.535, 4.454, 7.245], [-3.081, 1.775, 7.257], [-4.619, 4.438, 7.267], [-4.629, -0.894, 7.292], [-7.69, 2.668, 7.73], [-1.526, 2.672, 7.841], [-3.076, 5.345, 7.85], [-3.077, -0.013, 7.871], [-4.627, 2.663, 7.898], [-4.603, -2.67, 7.936], [-6.167, 0.002, 7.939], [-6.152, -5.309, 9.536], [-1.521, 2.66, 9.713], [-3.062, 5.379, 9.727], [-3.076, -0.036, 9.779], [-4.64, 2.655, 9.839], [-4.582, -2.688, 9.911], [-6.195, 0.004, 9.922], [-3.066, 1.754, 10.322], [-1.439, -0.814, 10.332], [-6.16, -3.636, 10.347], [-6.295, 1.86, 10.434], [-1.644, 4.399, 10.472], [-4.603, -0.88, 10.537], [-4.478, 4.43, 10.545], [-0.095, 0.311, 12.344], [-2.165, 1.72, 12.468], [-2.943, 4.087, 12.555], [-6.146, -1.894, 13.232], [-5.035, 2.099, 13.291], [-2.248, -1.326, 13.35], [-7.131, 0.483, 14.455], [-3.985, -3.187, 14.528], [-2.523, 1.306, 14.675], [-6.064, -4.884, 15.395], [-2.947, 4.012, 15.471], [-4.573, -0.43, 15.622], [-1.992, -1.292, 16.451], [-5.025, 2.205, 16.472], [-6.591, -2.238, 16.44], [-7.125, 0.471, 17.505], [-2.469, 1.339, 17.62], [-4.02, -3.138, 17.468], [-4.549, -0.459, 18.588], [-6.034, -4.87, 18.544], [-3.035, 4.006, 18.522], [-1.953, -1.308, 19.519], [-5.047, 2.163, 19.573], [-6.616, -2.204, 19.507]]}, "structure_relaxed_in_r2scan": {"lattice_angstrom": [[-1.538, 7.993, 0.0], [-6.153, -5.329, 0.0], [1.435, -1.09, 34.234]], "species": ["Ir", "Ir", "Ir", "Y", "Y", "Y", "Ir", "Ir", "Ir", "Ir", "Y", "Y", "Si", "Si", "Si", "Si", "Si", "C", "C", "C", "C", "C", "C", "C", "Si", "Si", "Si", "Si", "Si", "Si", "Si", "C", "C", "C", "C", "C", "C", "C", "Si", "Si", "Si", "Si", "Si", "Si", "Si", "C", "C", "C", "C", "C", "C", "C", "Si", "Si", "Si", "Si", "Si", "Si", "Si", "C", "C", "C", "C", "C", "C", "C", "Si", "Si", "Si", "Si", "Si", "Si", "Si", "C", "C", "C", "C", "C", "C", "C", "Si", "Si", "Si", "Si", "Si", "Si", "Si", "C", "C", "C", "C", "C", "C", "C", "Si", "Si", "Si", "Si", "Si", "Si", "Si", "C", "C", "C", "C", "C", "C", "C", "Si", "Si", "Si", "Si", "Si", "Si", "Si", "C", "C", "C", "C", "C", "C", "C", "Si", "Si", "Si", "Si", "Si", "Si", "Si", "Ir", "Si", "Ir", "Y", "Y", "Y", "Ir", "Ir", "Ir", "Y", "Y", "Y", "Ir", "Ir", "Ir", "Y", "Y", "Y", "Ir", "Ir", "Ir", "Y", "Y", "Y"], "cartesian_positions_angstrom": [[-5.488, -1.992, -13.79], [-2.452, 6.828, -13.635], [-3.912, 2.371, -13.596], [-4.574, 5.033, -12.691], [-1.218, 1.522, -12.625], [-6.018, 0.56, -12.534], [-2.045, 4.167, -11.78], [-3.389, -0.228, -11.735], [-6.327, 3.069, -11.154], [-5.428, -2.124, -11.009], [-2.817, 6.84, -10.343], [-3.385, 2.243, -10.258], [-5.196, 4.618, -9.823], [-0.96, 4.533, -9.772], [-6.381, -3.783, -9.703], [-4.608, -0.434, -9.658], [-6.112, 1.423, -9.564], [-4.669, 4.455, -7.98], [-1.491, 4.419, -7.926], [-1.534, -0.884, -7.891], [-3.098, 1.794, -7.855], [-6.171, -3.583, -7.84], [-4.584, -0.848, -7.817], [-6.17, 1.761, -7.752], [-3.077, 5.356, -7.335], [-3.027, 0.033, -7.253], [-1.575, 2.64, -7.261], [-4.609, 2.656, -7.24], [-4.641, -2.646, -7.25], [-1.58, 7.965, -7.212], [-6.139, -0.006, -7.158], [-4.613, -2.663, -5.354], [-6.155, -0.008, -5.3], [-3.072, 0.004, -5.336], [-4.62, 2.678, -5.34], [-0.004, -0.001, -5.321], [-1.533, 2.67, -5.35], [-3.076, 5.312, -5.393], [-6.156, -3.552, -4.723], [-1.548, 4.432, -4.721], [-4.602, -0.888, -4.716], [-6.157, 1.786, -4.714], [-1.544, -0.895, -4.732], [-3.073, 1.779, -4.728], [-4.61, 4.443, -4.73], [-6.153, -3.553, -2.831], [-1.538, 4.441, -2.831], [-4.615, -0.888, -2.831], [-6.153, 1.776, -2.831], [-1.538, -0.888, -2.831], [-3.077, 1.776, -2.831], [-4.615, 4.441, -2.831], [-1.538, 0.888, -2.204], [-3.077, 3.553, -2.204], [-6.153, -1.776, -2.204], [-1.538, 6.217, -2.204], [-3.077, -1.776, -2.204], [-4.615, 0.888, -2.204], [-6.153, 3.553, -2.204], [-1.538, 0.888, -0.317], [-3.077, 3.553, -0.317], [-6.153, -1.776, -0.317], [-1.538, 6.217, -0.317], [-3.077, -1.776, -0.317], [-4.615, 0.888, -0.317], [-6.153, 3.553, -0.317], [-4.615, -2.664, 0.314], [-6.153, 0.0, 0.314], [-3.077, 0.0, 0.314], [-4.615, 2.664, 0.314], [0.0, 0.0, 0.314], [-1.538, 2.664, 0.314], [-3.077, 5.329, 0.314], [-4.615, -2.664, 2.206], [-6.153, 0.0, 2.206], [-3.077, 0.0, 2.206], [-4.615, 2.664, 2.206], [0.0, 0.0, 2.206], [-1.538, 2.664, 2.206], [-3.077, 5.329, 2.206], [-1.538, 0.888, 2.831], [-3.077, 3.553, 2.831], [-6.153, -1.776, 2.831], [-1.538, 6.217, 2.831], [-3.077, -1.776, 2.831], [-4.615, 0.888, 2.831], [-6.153, 3.553, 2.831], [-1.537, 0.896, 4.719], [-3.076, 3.556, 4.732], [-6.152, -1.767, 4.718], [-1.538, 6.219, 4.718], [-3.087, -1.78, 4.724], [-4.606, 0.88, 4.722], [-6.15, 3.546, 4.723], [-6.144, -3.539, 5.332], [-1.533, 4.447, 5.351], [-4.62, -0.891, 5.369], [-6.14, 1.762, 5.34], [-1.548, -0.887, 5.321], [-3.077, 1.778, 5.353], [-4.62, 4.438, 5.358], [-1.554, -0.888, 7.188], [-6.137, -3.531, 7.209], [-6.137, 1.756, 7.226], [-1.535, 4.45, 7.248], [-3.079, 1.778, 7.252], [-4.618, 4.439, 7.266], [-4.623, -0.894, 7.289], [-7.69, 2.666, 7.736], [-1.526, 2.667, 7.847], [-3.076, 5.347, 7.849], [-3.074, -0.006, 7.874], [-4.624, 2.66, 7.892], [-4.606, -2.669, 7.932], [-6.161, -0.003, 7.933], [-6.148, -5.314, 9.546], [-1.52, 2.663, 9.726], [-3.065, 5.395, 9.736], [-3.061, -0.013, 9.774], [-4.63, 2.653, 9.824], [-4.582, -2.689, 9.901], [-6.182, 0.008, 9.912], [-3.062, 1.758, 10.351], [-1.444, -0.797, 10.347], [-6.157, -3.639, 10.349], [-6.277, 1.856, 10.426], [-1.631, 4.417, 10.437], [-4.573, -0.873, 10.552], [-4.495, 4.424, 10.516], [-0.196, 0.409, 12.391], [-2.245, 1.826, 12.557], [-2.933, 4.167, 12.505], [-6.067, -1.831, 13.015], [-5.13, 2.143, 13.247], [-2.363, -1.305, 13.287], [-7.166, 0.463, 14.405], [-4.056, -3.158, 14.519], [-2.644, 1.175, 14.689], [-6.137, -4.881, 15.366], [-2.964, 3.951, 15.371], [-4.684, -0.474, 15.61], [-2.056, -1.346, 16.431], [-5.083, 2.189, 16.47], [-6.668, -2.28, 16.53], [-7.183, 0.455, 17.481], [-2.525, 1.296, 17.606], [-4.053, -3.171, 17.453], [-4.587, -0.489, 18.577], [-6.082, -4.901, 18.518], [-3.056, 3.972, 18.472], [-1.99, -1.34, 19.502], [-5.081, 2.137, 19.564], [-6.642, -2.226, 19.496]]}}, {"contact_face": "(110)", "contact_strains_percent": [6.1, -6.4], "area_angstrom2": 65.6, "formula": "C64Ir22Si74Y24", "electron_barrier_eV": 1.11, "hole_barrier_eV": 1.8, "interface_energy_J_per_m2": 1.31, "rough_electron_barrier_at_the_opposite_face_eV": 0.79, "k_mesh": [4, 4, 1], "largest_force_eV_per_angstrom": 0.083, "relaxation_settled": true, "thickest_mixed_layer_angstrom": 0.5, "contact_atoms": 46, "contact_atoms_over_3.6_angstrom_from_the_semiconductors": 27, "structure_from_the_learned_potential": {"lattice_angstrom": [[-6.153, 0.0, 0.0], [3.077, -10.658, 0.0], [0.212, 0.042, 37.296]], "species": ["Y", "Ir", "Ir", "Ir", "Y", "Y", "Y", "Ir", "Y", "Y", "Y", "Y", "Ir", "Ir", "Ir", "Ir", "Si", "Si", "Si", "Si", "Si", "Si", "Si", "Si", "C", "C", "C", "C", "C", "C", "C", "C", "Si", "Si", "Si", "Si", "Si", "Si", "Si", "Si", "C", "C", "C", "C", "C", "C", "C", "C", "Si", "Si", "Si", "Si", "Si", "Si", "Si", "Si", "C", "C", "C", "C", "C", "C", "C", "C", "Si", "Si", "Si", "Si", "Si", "Si", "Si", "Si", "C", "C", "C", "C", "C", "C", "C", "C", "Si", "Si", "Si", "Si", "Si", "Si", "Si", "Si", "C", "C", "C", "C", "C", "C", "C", "C", "Si", "Si", "Si", "Si", "Si", "Si", "Si", "Si", "C", "C", "C", "C", "C", "C", "C", "C", "Si", "Si", "Si", "Si", "Si", "Si", "Si", "Si", "C", "C", "C", "C", "C", "C", "C", "C", "Si", "Si", "Si", "Si", "Si", "Si", "Si", "Si", "C", "C", "C", "C", "C", "C", "C", "C", "Si", "Si", "Si", "Si", "Si", "Si", "Si", "Si", "Ir", "Si", "Si", "Y", "Y", "Ir", "Y", "Y", "Y", "Y", "Ir", "Ir", "Ir", "Y", "Ir", "Y", "Ir", "Ir", "Ir", "Ir", "Y", "Y", "Y", "Y", "Ir", "Ir", "Ir", "Ir", "Y", "Y", "Y", "Y"], "cartesian_positions_angstrom": [[-5.508, -0.454, -14.817], [0.027, -3.165, -14.561], [-1.732, -8.437, -14.525], [-3.919, -5.812, -14.487], [-3.056, -3.083, -14.414], [1.332, -8.494, -14.394], [-0.863, -5.795, -14.324], [-2.444, -0.446, -14.373], [-0.674, -1.724, -12.196], [-1.04, -9.917, -12.132], [-4.814, -4.418, -12.104], [-2.977, -7.221, -12.073], [-1.55, -4.416, -11.249], [1.633, -9.66, -11.205], [0.079, -6.927, -11.202], [-3.313, -1.935, -11.153], [-2.747, -9.215, -9.755], [-0.07, -3.281, -9.75], [-1.6, -0.873, -9.736], [0.005, -8.755, -9.749], [-1.677, -6.243, -9.743], [-4.391, -6.085, -9.735], [-4.87, -0.933, -9.724], [-3.285, -3.756, -9.715], [-3.028, -8.909, -7.888], [-0.02, -3.536, -7.88], [0.02, -8.863, -7.88], [-1.571, -0.873, -7.863], [-1.531, -6.21, -7.867], [1.564, -6.216, -7.862], [-3.098, -3.565, -7.852], [-4.641, -0.91, -7.844], [0.01, -5.324, -7.264], [1.579, -8.0, -7.267], [-0.027, -10.65, -7.247], [-1.566, -2.659, -7.241], [-1.521, -7.988, -7.234], [-4.629, -2.673, -7.217], [-0.013, -0.01, -7.215], [-3.066, -5.33, -7.204], [-1.532, -7.992, -5.348], [-3.07, -5.33, -5.329], [-4.621, -2.668, -5.336], [1.55, -7.998, -5.367], [0.004, -5.327, -5.364], [-1.548, -2.663, -5.351], [-3.089, 0.003, -5.355], [-0.012, -0.002, -5.336], [-3.072, -8.881, -4.715], [1.541, -6.22, -4.72], [-0.006, -3.554, -4.716], [0.007, -8.881, -4.72], [-1.53, -6.216, -4.714], [-3.08, -3.553, -4.709], [-4.622, -0.888, -4.713], [-1.549, -0.888, -4.714], [-3.077, -8.882, -2.831], [1.538, -6.217, -2.831], [0.0, -3.553, -2.831], [0.0, -8.882, -2.831], [-1.538, -6.217, -2.831], [-3.077, -3.553, -2.831], [-4.615, -0.888, -2.831], [-1.538, -0.888, -2.831], [1.538, -9.77, -2.204], [0.0, -7.105, -2.204], [-1.538, -4.441, -2.204], [-1.538, -9.77, -2.204], [-3.077, -7.105, -2.204], [-4.615, -4.441, -2.204], [0.0, -1.776, -2.204], [-3.077, -1.776, -2.204], [1.538, -9.77, -0.317], [0.0, -7.105, -0.317], [-1.538, -4.441, -0.317], [-1.538, -9.77, -0.317], [-3.077, -7.105, -0.317], [-4.615, -4.441, -0.317], [0.0, -1.776, -0.317], [-3.077, -1.776, -0.317], [-1.538, -7.993, 0.314], [-3.077, -5.329, 0.314], [-4.615, -2.664, 0.314], [1.538, -7.993, 0.314], [0.0, -5.329, 0.314], [-1.538, -2.664, 0.314], [-3.077, 0.0, 0.314], [0.0, 0.0, 0.314], [-1.538, -7.993, 2.206], [-3.077, -5.329, 2.206], [-4.615, -2.664, 2.206], [1.538, -7.993, 2.206], [0.0, -5.329, 2.206], [-1.538, -2.664, 2.206], [-3.077, 0.0, 2.206], [0.0, 0.0, 2.206], [1.538, -9.77, 2.831], [0.0, -7.105, 2.831], [-1.538, -4.441, 2.831], [-1.538, -9.77, 2.831], [-3.077, -7.105, 2.831], [-4.615, -4.441, 2.831], [0.0, -1.776, 2.831], [-3.077, -1.776, 2.831], [1.543, -9.776, 4.721], [0.002, -7.102, 4.708], [-1.54, -4.436, 4.724], [-1.538, -9.766, 4.726], [-3.079, -7.107, 4.729], [-4.617, -4.438, 4.733], [0.001, -1.783, 4.716], [-3.076, -1.772, 4.725], [-3.081, -8.887, 5.355], [1.531, -6.218, 5.348], [-0.005, -3.551, 5.363], [0.01, -8.872, 5.328], [-1.532, -6.215, 5.333], [-3.076, -3.544, 5.354], [-4.625, -0.89, 5.342], [-1.526, -0.898, 5.346], [0.022, -8.866, 7.21], [-1.524, -6.218, 7.214], [-4.633, -0.891, 7.231], [-1.517, -0.9, 7.242], [-3.079, -3.543, 7.252], [1.523, -6.216, 7.249], [-0.013, -3.54, 7.27], [-3.084, -8.89, 7.27], [-3.072, -0.001, 7.758], [-3.069, -5.339, 7.807], [-1.524, -7.998, 7.823], [-4.624, -2.661, 7.89], [-0.011, -5.306, 7.891], [1.543, -7.981, 7.897], [-6.152, -0.01, 7.915], [-1.548, -2.659, 7.925], [0.008, -10.648, 9.568], [-3.053, -5.389, 9.663], [-1.502, -8.017, 9.698], [-4.617, -2.666, 9.802], [-0.022, -5.262, 9.814], [-1.584, -2.645, 9.888], [1.548, -7.965, 9.89], [-6.147, -0.012, 9.91], [-1.527, -6.271, 10.337], [-0.004, -8.956, 10.333], [-3.121, -3.673, 10.349], [1.541, -6.117, 10.386], [-4.495, -0.868, 10.411], [-3.001, -8.846, 10.448], [-1.661, -0.818, 10.464], [-0.005, -3.462, 10.622], [-0.069, -10.236, 12.327], [-4.19, -4.922, 12.502], [-1.606, -8.377, 12.75], [-6.027, -0.284, 12.942], [1.553, -7.909, 13.008], [0.248, -3.134, 13.033], [-2.977, -2.417, 13.031], [-1.128, -5.444, 13.168], [-0.296, -9.764, 15.27], [-4.747, -4.474, 15.448], [-4.202, -1.736, 15.478], [2.708, -9.732, 15.474], [0.448, -7.068, 15.516], [-2.543, -7.124, 15.6], [-1.705, -4.468, 15.698], [-1.021, -1.809, 15.62], [-1.432, -8.396, 17.937], [-3.68, -5.776, 17.972], [-2.271, -0.408, 17.873], [0.178, -3.087, 17.953], [1.61, -8.42, 17.91], [-0.59, -5.751, 18.02], [-5.264, -0.388, 17.909], [-2.975, -3.106, 17.949], [0.506, -7.091, 20.451], [-1.768, -4.432, 20.454], [2.721, -9.728, 20.309], [-4.062, -1.771, 20.331], [-2.581, -7.089, 20.411], [1.308, -4.436, 20.425], [-0.251, -9.735, 20.329], [-1.065, -1.77, 20.296]]}, "structure_relaxed_in_r2scan": {"lattice_angstrom": [[-6.153, 0.0, 0.0], [3.077, -10.658, 0.0], [0.231, 0.02, 37.233]], "species": ["Y", "Ir", "Ir", "Ir", "Y", "Y", "Y", "Ir", "Y", "Y", "Y", "Y", "Ir", "Ir", "Ir", "Ir", "Si", "Si", "Si", "Si", "Si", "Si", "Si", "Si", "C", "C", "C", "C", "C", "C", "C", "C", "Si", "Si", "Si", "Si", "Si", "Si", "Si", "Si", "C", "C", "C", "C", "C", "C", "C", "C", "Si", "Si", "Si", "Si", "Si", "Si", "Si", "Si", "C", "C", "C", "C", "C", "C", "C", "C", "Si", "Si", "Si", "Si", "Si", "Si", "Si", "Si", "C", "C", "C", "C", "C", "C", "C", "C", "Si", "Si", "Si", "Si", "Si", "Si", "Si", "Si", "C", "C", "C", "C", "C", "C", "C", "C", "Si", "Si", "Si", "Si", "Si", "Si", "Si", "Si", "C", "C", "C", "C", "C", "C", "C", "C", "Si", "Si", "Si", "Si", "Si", "Si", "Si", "Si", "C", "C", "C", "C", "C", "C", "C", "C", "Si", "Si", "Si", "Si", "Si", "Si", "Si", "Si", "C", "C", "C", "C", "C", "C", "C", "C", "Si", "Si", "Si", "Si", "Si", "Si", "Si", "Si", "Ir", "Si", "Si", "Y", "Y", "Ir", "Y", "Y", "Y", "Y", "Ir", "Ir", "Ir", "Y", "Ir", "Y", "Ir", "Ir", "Ir", "Ir", "Y", "Y", "Y", "Y", "Ir", "Ir", "Ir", "Ir", "Y", "Y", "Y", "Y"], "cartesian_positions_angstrom": [[-5.524, -0.418, -14.756], [0.074, -3.144, -14.529], [-1.737, -8.411, -14.521], [-3.877, -5.779, -14.462], [-3.008, -3.04, -14.368], [1.329, -8.463, -14.356], [-0.847, -5.781, -14.326], [-2.404, -0.41, -14.166], [-0.566, -1.746, -12.133], [-1.086, -9.804, -12.11], [-4.791, -4.409, -12.102], [-2.995, -7.172, -12.072], [-1.512, -4.42, -11.255], [1.597, -9.7, -11.23], [0.086, -6.916, -11.193], [-3.268, -1.921, -11.153], [-2.794, -9.198, -9.772], [-0.078, -3.327, -9.753], [-1.593, -0.878, -9.736], [0.033, -8.757, -9.755], [-1.684, -6.25, -9.754], [-4.396, -6.106, -9.737], [-4.835, -0.887, -9.738], [-3.252, -3.746, -9.742], [-3.036, -8.915, -7.892], [-0.024, -3.538, -7.882], [0.016, -8.866, -7.884], [-1.569, -0.879, -7.861], [-1.543, -6.216, -7.875], [1.561, -6.215, -7.864], [-3.095, -3.574, -7.864], [-4.64, -0.91, -7.852], [0.001, -5.33, -7.271], [1.573, -8.0, -7.271], [-0.024, -10.652, -7.25], [-1.569, -2.662, -7.242], [-1.527, -7.992, -7.242], [-4.625, -2.673, -7.229], [-0.012, -0.01, -7.217], [-3.07, -5.332, -7.204], [-1.534, -7.991, -5.349], [-3.071, -5.328, -5.327], [-4.62, -2.668, -5.34], [1.55, -7.996, -5.364], [0.003, -5.327, -5.363], [-1.548, -2.662, -5.348], [-3.088, 0.006, -5.353], [-0.009, -0.002, -5.333], [-3.074, -8.882, -4.718], [1.539, -6.22, -4.722], [-0.006, -3.555, -4.72], [0.005, -8.88, -4.723], [-1.531, -6.217, -4.716], [-3.08, -3.552, -4.711], [-4.621, -0.89, -4.716], [-1.549, -0.887, -4.716], [-3.077, -8.882, -2.831], [1.538, -6.217, -2.831], [0.0, -3.553, -2.831], [0.0, -8.882, -2.831], [-1.538, -6.217, -2.831], [-3.077, -3.553, -2.831], [-4.615, -0.888, -2.831], [-1.538, -0.888, -2.831], [1.538, -9.77, -2.204], [0.0, -7.105, -2.204], [-1.538, -4.441, -2.204], [-1.538, -9.77, -2.204], [-3.077, -7.105, -2.204], [-4.615, -4.441, -2.204], [0.0, -1.776, -2.204], [-3.077, -1.776, -2.204], [1.538, -9.77, -0.317], [0.0, -7.105, -0.317], [-1.538, -4.441, -0.317], [-1.538, -9.77, -0.317], [-3.077, -7.105, -0.317], [-4.615, -4.441, -0.317], [0.0, -1.776, -0.317], [-3.077, -1.776, -0.317], [-1.538, -7.993, 0.314], [-3.077, -5.329, 0.314], [-4.615, -2.664, 0.314], [1.538, -7.993, 0.314], [0.0, -5.329, 0.314], [-1.538, -2.664, 0.314], [-3.077, 0.0, 0.314], [0.0, 0.0, 0.314], [-1.538, -7.993, 2.206], [-3.077, -5.329, 2.206], [-4.615, -2.664, 2.206], [1.538, -7.993, 2.206], [0.0, -5.329, 2.206], [-1.538, -2.664, 2.206], [-3.077, 0.0, 2.206], [0.0, 0.0, 2.206], [1.538, -9.77, 2.831], [0.0, -7.105, 2.831], [-1.538, -4.441, 2.831], [-1.538, -9.77, 2.831], [-3.077, -7.105, 2.831], [-4.615, -4.441, 2.831], [0.0, -1.776, 2.831], [-3.077, -1.776, 2.831], [1.54, -9.771, 4.72], [0.001, -7.1, 4.702], [-1.543, -4.436, 4.72], [-1.541, -9.763, 4.725], [-3.079, -7.105, 4.725], [-4.62, -4.436, 4.729], [-0.002, -1.779, 4.709], [-3.079, -1.768, 4.723], [-3.084, -8.881, 5.361], [1.53, -6.216, 5.349], [-0.01, -3.545, 5.36], [0.006, -8.866, 5.333], [-1.533, -6.214, 5.338], [-3.08, -3.541, 5.353], [-4.63, -0.886, 5.342], [-1.528, -0.892, 5.347], [0.011, -8.858, 7.212], [-1.524, -6.214, 7.212], [-4.638, -0.886, 7.224], [-1.523, -0.893, 7.238], [-3.087, -3.539, 7.243], [1.524, -6.211, 7.24], [-0.021, -3.532, 7.26], [-3.087, -8.882, 7.274], [-3.079, 0.007, 7.76], [-3.066, -5.335, 7.815], [-1.533, -7.987, 7.852], [-4.632, -2.654, 7.893], [-0.012, -5.298, 7.892], [1.537, -7.972, 7.898], [-6.156, -0.002, 7.925], [-1.561, -2.654, 7.924], [-0.004, -10.629, 9.569], [-3.046, -5.372, 9.661], [-1.514, -7.997, 9.727], [-4.639, -2.645, 9.794], [-0.016, -5.256, 9.79], [-1.6, -2.637, 9.882], [1.539, -7.952, 9.891], [-6.157, -0.001, 9.902], [-1.522, -6.241, 10.416], [-0.016, -8.941, 10.343], [-3.145, -3.655, 10.345], [1.541, -6.101, 10.364], [-4.503, -0.85, 10.419], [-3.019, -8.845, 10.467], [-1.674, -0.804, 10.457], [-0.033, -3.468, 10.617], [-0.106, -10.206, 12.337], [-4.173, -4.886, 12.452], [-1.618, -8.372, 12.849], [-6.072, -0.3, 12.886], [1.561, -7.894, 12.995], [0.254, -3.148, 13.018], [-2.998, -2.388, 12.992], [-1.163, -5.44, 13.246], [-0.275, -9.82, 15.252], [-4.696, -4.503, 15.423], [-4.188, -1.774, 15.499], [2.714, -9.769, 15.453], [0.418, -7.08, 15.49], [-2.53, -7.177, 15.612], [-1.686, -4.526, 15.776], [-0.986, -1.868, 15.616], [-1.424, -8.431, 17.954], [-3.66, -5.808, 17.965], [-2.229, -0.44, 17.886], [0.215, -3.122, 17.971], [1.613, -8.454, 17.884], [-0.548, -5.79, 18.015], [-5.235, -0.418, 17.904], [-2.948, -3.126, 17.947], [0.541, -7.116, 20.417], [-1.711, -4.446, 20.418], [2.76, -9.732, 20.277], [-4.046, -1.789, 20.324], [-2.557, -7.098, 20.369], [1.362, -4.457, 20.405], [-0.211, -9.766, 20.333], [-1.026, -1.783, 20.28]]}}], "notes_on_the_results": {"notes": ["the chemical potentials given are in the middle of the range that the two crystals allow; the search could add or remove atoms at those, as if from a reservoir, and the interface energy includes what that gained; had the two crystals been their only source, with pure elements left over, the same cells would give about 1.8 J/m², or less if those elements reacted in turn"]}, "run_times": ["structure search with the learned potential PET-MAD, 3 runs (153 to 197 atoms): 717 to 1,034 s each on 16 vCPUs (AMD EPYC).", "r²SCAN relaxation in our DFT code, 3 runs (153 to 197 atoms): 143 to 352 s each on 16 vCPUs (AMD EPYC, Intel Xeon).", "r²SCAN single point in our DFT code (197 atoms): 687 s on 16 vCPUs (AMD EPYC).", "r²SCAN single point in our DFT code, 2 runs (153 to 184 atoms): 170 to 279 s each on 16 vCPUs (AMD EPYC, Intel Xeon)."]}